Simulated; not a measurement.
{"material": "amorphous SiO₂/largely crystalline HfO₂ with an oxide layer of 75% W and 25% Ge", "family": "dipole layers between amorphous silica and largely crystalline hafnia", "design": {"dopant": "W", "codopant": "Ge", "share": 25}, "added_cations_1e14_per_cm2": {"Ge": 1.81, "W": 5.44}, "method": "Learned potentials made this structure. NEP89 quenched the two films, and PET-MAD relaxed them, and then, with every mass set to 25 u, melted the middle of the stack at 5000 K, held it at 3200 K for 4.5 ps, cooled it to 1400 K in 9 ps and then to 100 K, and relaxed it. r²SCAN at 500 eV (PAW, Γ point, dipole correction) then relaxed it for up to 12 steps, towards 0.12 eV/Å. Atoms tagged 0 stayed where the potentials put them, and those tagged 2 moved as one body. The undoped stacks' and crystalline oxides' values were calculated beforehand in the DFT code, with the same PAW files. A threshold shift is the vacuum step of a blank, which is the same stack with a layer of HfO₂, less this stack's.", "check_against_measurements": "This method missed its check: for six elements, differences between mean shifts were 0.32 V off, where 0.25 was allowed and predicting no change gives 0.44. That supports a large change's direction, and not its size. The other quantities are unchecked. No measured shift was compared for Ge. No measured shift was compared for W.", "limits": "There is no silicon channel, gate metal or fixed charge, and the layer was put at the interface by hand. The potentials have no explicit long-range electrostatics. PET-MAD's energies favour large dipoles more than r²SCAN's do, so it probably exaggerates differences between layers. The slab's free faces can set its gap. The melt's height is fixed by an assumed volume for each oxide, which the added thickness mostly repeats.", "note": "This is one small glass. Its step scatters from glass to glass by 0.6 to 1.2 V, depending on the layer, so only the mean of many is a prediction. A state's shares are as the DFT code divides it among the atoms, and another division would give other shares.", "zero_of_the_shifts": "The blank only adds HfO₂ to HfO₂, which should shift nothing, yet its vacuum step lies 0.26 ± 0.05 V from that of the stack with no layer, for an unknown cause. So the zero of these shifts is unsure by about that much, and those from the blank were mostly more negative than the measured ones.", "threshold_shift_of_all_cells_V": {"mean": -0.291, "standard_error": 0.09, "cells": 120, "mean_from_the_stack_with_no_layer": -0.028}, "r2SCAN": {"vacuum_step_hafnia_less_silica_eV": -0.959, "slab_gap_eV": 2.605, "highest_filled_state_shares": {"O": 0.94, "Si": 0.0, "Hf": 0.05, "Ge": 0.0, "W": 0.01}, "lowest_empty_state_shares": {"O": 0.38, "Si": 0.0, "Hf": 0.05, "Ge": 0.0, "W": 0.57}, "threshold_shift_V": -0.585, "largest_force_left_eV_per_angstrom": 0.093, "dopants": {"Ge": {"effective_coordination_number": 3.95, "oxygen_bond_angstrom": 1.753, "share_of_its_oxygens_on_Si": 0.38, "share_of_its_oxygens_on_Hf": 0.38}, "W": {"effective_coordination_number": 4.67, "oxygen_bond_angstrom": 1.84, "share_of_its_oxygens_on_Si": 0.07, "share_of_its_oxygens_on_Hf": 0.7}}, "Si_O_Si_bridges": 45, "oxygens_on_one_Si": 6, "O_O_bonds": 0}, "structure_from_the_learned_potentials": {"cell_angstrom": [10.5, 10.5, 30.0], "elements": "O Si Si Si O O O Si O O O O O O O Si O O Si Si O O Si O O Si O O Si O Si O Si O Si O O O Si O O O O O Si Si O O O Si O O O O Si O O Si O O O O O Si O Si O Si Si Si O O O O O Hf O Hf O O Hf Hf Hf Hf Hf O O O Hf O O O O Hf O Hf O O O O O O O O O O O O O Hf O Hf Hf O Hf Hf O O O O Hf Hf O O O Hf O O Hf O Hf Hf Hf O O O Hf O O O O Hf O O Ge O O O W O O O O O W O O O O O O Ge W O O O O W O O O W W O", "tags": "111010100110101011000100100011101000011111101111011010101000010100111010111121111111212121222221221212221222122122211111211122211122221122122121111111111111111111111111111111", "positions_angstrom": [[0.736, 9.82, 13.58], [5.957, 10.024, 9.857], [0.883, 8.212, 13.887], [6.634, 8.382, 7.302], [3.522, 1.519, 10.839], [3.826, 2.789, 8.616], [6.36, 1.057, 10.365], [9.465, 2.589, 8.069], [0.504, 2.255, 7.606], [10.111, 7.471, 13.211], [9.459, 7.9, 10.677], [0.215, 10.23, 7.563], [6.188, 9.099, 11.152], [9.564, 5.928, 5.882], [3.011, 9.436, 11.416], [0.152, 10.073, 5.928], [5.908, 2.296, 12.913], [6.866, 3.744, 10.893], [8.408, 1.641, 5.633], [4.251, 2.934, 7.077], [5.741, 6.997, 7.303], [4.392, 10.079, 9.382], [5.97, 5.375, 7.224], [7.142, 5.053, 6.161], [7.54, 7.435, 12.604], [5.689, 0.572, 5.895], [8.088, 7.968, 6.758], [10.138, 7.206, 8.192], [9.615, 2.322, 11.295], [1.937, 4.867, 12.435], [6.944, 5.166, 10.137], [8.391, 1.663, 7.267], [3.338, 2.96, 10.136], [6.766, 9.087, 8.744], [2.854, 0.858, 5.94], [1.548, 0.157, 5.268], [4.211, 0.313, 5.225], [1.585, 0.402, 9.698], [9.775, 6.648, 9.698], [9.158, 0.394, 14.648], [6.038, 6.344, 10.85], [8.861, 9.681, 12.409], [1.801, 3.513, 10.136], [4.683, 4.481, 6.778], [8.975, 8.078, 12.208], [3.479, 8.837, 12.848], [4.804, 7.873, 12.796], [9.462, 2.205, 9.663], [3.076, 2.492, 6.015], [6.699, 2.231, 11.505], [0.58, 5.862, 10.277], [6.43, 4.784, 8.66], [8.461, 5.708, 9.893], [9.149, 4.119, 7.673], [6.11, 7.646, 11.842], [2.651, 0.53, 7.55], [2.317, 7.8, 13.286], [9.586, 7.378, 6.659], [9.504, 0.503, 5.234], [8.792, 3.213, 5.234], [6.974, 1.133, 5.044], [4.133, 3.928, 11.172], [6.045, 9.573, 6.389], [3.102, 0.07, 10.279], [5.433, 1.809, 6.931], [8.686, 4.574, 6.179], [0.018, 1.287, 12.197], [9.902, 0.139, 13.172], [1.009, 4.556, 11.126], [1.196, 0.878, 8.184], [5.458, 0.015, 18.071], [10.424, 8.464, 5.762], [8.421, 2.678, 21.261], [8.099, 6.012, 17.223], [1.696, 2.571, 18.223], [9.983, 4.21, 20.758], [10.194, 1.235, 23.141], [3.372, 4.204, 20.816], [4.92, 7.98, 21.385], [6.736, 2.277, 19.446], [5.878, 3.137, 14.777], [4.948, 1.404, 19.402], [10.104, 9.013, 20.733], [6.645, 9.011, 20.847], [6.694, 5.014, 24.529], [1.368, 10.434, 21.265], [4.945, 8.966, 24.894], [4.878, 2.534, 21.308], [4.945, 7.598, 23.424], [8.221, 5.272, 21.012], [3.189, 3.763, 22.944], [6.693, 6.481, 23.135], [10.197, 3.763, 22.947], [10.193, 5.012, 24.532], [3.192, 1.234, 23.138], [8.575, 1.461, 19.384], [4.941, 3.716, 24.894], [1.446, 8.962, 24.895], [1.659, 2.548, 15.513], [10.193, 6.482, 23.139], [4.168, 3.306, 19.064], [1.446, 3.716, 24.906], [1.443, 0.905, 24.956], [8.443, 0.909, 24.955], [2.96, 0.58, 19.389], [8.44, 6.16, 24.953], [6.701, 3.761, 22.946], [4.945, 0.907, 24.948], [6.367, 5.053, 19.094], [4.944, 2.348, 23.423], [6.701, 9.011, 22.94], [3.39, 9.251, 20.842], [1.443, 7.597, 23.421], [1.442, 6.159, 24.953], [8.444, 7.599, 23.421], [1.732, 6.806, 19.254], [5.118, 10.423, 20.798], [2.776, 2.276, 13.232], [1.787, 2.49, 21.205], [1.59, 7.95, 21.051], [10.194, 10.259, 24.527], [5.154, 8.584, 17.692], [1.392, 8.372, 18.033], [5.65, 3.795, 16.778], [3.195, 6.483, 23.139], [6.696, 10.262, 24.525], [10.196, 9.012, 22.94], [8.273, 10.31, 20.521], [6.563, 3.894, 20.882], [8.386, 7.898, 21.289], [1.443, 2.35, 23.43], [8.446, 2.352, 23.428], [3.193, 10.259, 24.525], [8.449, 3.717, 24.905], [10.318, 2.447, 19.74], [9.346, 4.732, 18.874], [3.192, 5.011, 24.53], [6.697, 1.233, 23.136], [1.337, 5.116, 20.662], [4.945, 6.159, 24.956], [8.447, 8.966, 24.897], [8.23, 6.45, 19.318], [3.193, 9.011, 22.938], [1.198, 5.35, 17.895], [2.043, 8.861, 16.525], [4.487, 4.386, 14.023], [4.997, 5.081, 21.34], [7.694, 4.05, 15.246], [1.324, 1.205, 19.943], [0.923, 7.988, 15.472], [5.162, 6.487, 17.215], [6.885, 9.106, 15.976], [6.749, 1.397, 15.582], [10.051, 7.384, 19.507], [4.885, 4.917, 17.97], [3.734, 8.578, 16.31], [1.96, 0.088, 16.037], [10.461, 0.081, 19.287], [8.447, 0.217, 17.596], [3.72, 8.333, 19.11], [8.219, 1.938, 11.979], [3.389, 3.925, 12.789], [2.804, 1.208, 14.762], [4.27, 1.819, 15.456], [3.239, 4.411, 16.702], [10.341, 4.288, 16.115], [8.484, 2.75, 17.564], [8.666, 4.337, 16.78], [10.153, 3.807, 11.606], [3.473, 5.65, 19.174], [6.761, 7.979, 19.085], [1.595, 3.827, 16.983], [7.834, 0.082, 15.95], [3.505, 10.165, 13.841]]}, "structure_after_r2SCAN": {"cell_angstrom": [10.5, 10.5, 30.0], "elements": "O Si Si Si O O O Si O O O O O O O Si O O Si Si O O Si O O Si O O Si O Si O Si O Si O O O Si O O O O O Si Si O O O Si O O O O Si O O Si O O O O O Si O Si O Si Si Si O O O O O Hf O Hf O O Hf Hf Hf Hf Hf O O O Hf O O O O Hf O Hf O O O O O O O O O O O O O Hf O Hf Hf O Hf Hf O O O O Hf Hf O O O Hf O O Hf O Hf Hf Hf O O O Hf O O O O Hf O O Ge O O O W O O O O O W O O O O O O Ge W O O O O W O O O W W O", "tags": "111010100110101011000100100011101000011111101111011010101000010100111010111121111111212121222221221212221222122122211111211122211122221122122121111111111111111111111111111111", "positions_angstrom": [[0.802, 9.828, 13.49], [5.972, 10.035, 9.839], [0.929, 8.23, 13.85], [6.634, 8.382, 7.302], [3.551, 1.5, 10.818], [3.826, 2.789, 8.616], [6.407, 1.067, 10.291], [9.465, 2.589, 8.069], [0.504, 2.255, 7.606], [10.147, 7.486, 13.199], [9.499, 7.885, 10.663], [0.215, 10.23, 7.563], [6.207, 9.128, 11.145], [9.564, 5.928, 5.882], [3.03, 9.388, 11.35], [0.152, 10.073, 5.928], [5.902, 2.264, 12.81], [6.92, 3.751, 10.875], [8.408, 1.641, 5.633], [4.251, 2.934, 7.077], [5.741, 6.997, 7.303], [4.412, 10.083, 9.352], [5.97, 5.375, 7.224], [7.142, 5.053, 6.161], [7.579, 7.456, 12.575], [5.689, 0.572, 5.895], [8.088, 7.968, 6.758], [10.138, 7.206, 8.192], [9.639, 2.351, 11.291], [1.996, 4.914, 12.395], [6.97, 5.172, 10.123], [8.391, 1.663, 7.267], [3.346, 2.942, 10.129], [6.766, 9.087, 8.744], [2.854, 0.858, 5.94], [1.548, 0.157, 5.268], [4.211, 0.313, 5.225], [1.593, 0.403, 9.693], [9.803, 6.633, 9.688], [9.24, 0.4, 14.587], [6.08, 6.362, 10.824], [8.921, 9.692, 12.353], [1.802, 3.471, 10.164], [4.683, 4.481, 6.778], [9.017, 8.087, 12.189], [3.519, 8.825, 12.791], [4.837, 7.859, 12.756], [9.474, 2.232, 9.661], [3.076, 2.492, 6.015], [6.735, 2.223, 11.441], [0.61, 5.841, 10.241], [6.43, 4.784, 8.66], [8.487, 5.699, 9.872], [9.149, 4.119, 7.673], [6.15, 7.662, 11.818], [2.651, 0.53, 7.55], [2.36, 7.801, 13.261], [9.586, 7.378, 6.659], [9.504, 0.503, 5.234], [8.792, 3.213, 5.234], [6.974, 1.133, 5.044], [4.172, 3.951, 11.09], [6.045, 9.573, 6.389], [3.118, 0.058, 10.252], [5.433, 1.809, 6.931], [8.686, 4.574, 6.179], [0.062, 1.314, 12.161], [9.963, 0.148, 13.114], [1.035, 4.556, 11.126], [1.196, 0.878, 8.184], [5.663, 0.065, 17.705], [10.424, 8.464, 5.762], [8.598, 2.722, 20.972], [8.305, 6.038, 16.94], [1.896, 2.628, 18.022], [10.141, 4.257, 20.502], [10.404, 1.251, 22.841], [3.563, 4.208, 20.553], [5.146, 8.024, 21.089], [6.948, 2.324, 19.133], [6.012, 3.185, 14.631], [5.166, 1.439, 19.062], [10.304, 9.055, 20.427], [6.867, 9.047, 20.552], [6.904, 5.03, 24.23], [1.575, 10.437, 20.94], [5.156, 8.982, 24.594], [5.086, 2.558, 21.005], [5.156, 7.614, 23.124], [8.401, 5.323, 20.725], [3.4, 3.779, 22.644], [6.904, 6.498, 22.835], [10.408, 3.779, 22.647], [10.404, 5.028, 24.233], [3.402, 1.25, 22.839], [8.792, 1.513, 19.115], [5.151, 3.733, 24.594], [1.657, 8.978, 24.596], [1.713, 2.573, 15.333], [10.403, 6.498, 22.84], [4.371, 3.353, 18.792], [1.656, 3.732, 24.606], [1.653, 0.921, 24.656], [8.654, 0.925, 24.655], [3.188, 0.613, 19.092], [8.65, 6.176, 24.653], [6.911, 3.777, 22.647], [5.155, 0.923, 24.648], [6.53, 5.138, 18.83], [5.155, 2.364, 23.123], [6.912, 9.027, 22.641], [3.621, 9.291, 20.539], [1.653, 7.613, 23.121], [1.653, 6.175, 24.654], [8.655, 7.615, 23.122], [1.886, 6.81, 19.05], [5.357, 10.462, 20.454], [2.869, 2.345, 13.123], [2.05, 2.483, 20.924], [1.802, 7.942, 20.807], [10.404, 10.275, 24.227], [5.336, 8.61, 17.379], [1.606, 8.484, 17.955], [5.816, 3.804, 16.591], [3.406, 6.499, 22.839], [6.906, 10.279, 24.226], [10.406, 9.028, 22.64], [8.518, 10.345, 20.264], [6.748, 3.932, 20.592], [8.595, 7.933, 20.993], [1.653, 2.366, 23.13], [8.656, 2.368, 23.128], [3.403, 10.275, 24.226], [8.659, 3.733, 24.605], [10.526, 2.474, 19.559], [9.44, 4.679, 18.585], [3.403, 5.028, 24.231], [6.908, 1.25, 22.836], [1.51, 5.116, 20.406], [5.156, 6.175, 24.656], [8.658, 8.982, 24.597], [8.4, 6.485, 19.005], [3.403, 9.027, 22.639], [1.328, 5.378, 17.681], [2.171, 8.939, 16.407], [4.621, 4.461, 13.898], [5.182, 5.1, 21.062], [7.85, 4.047, 15.022], [1.541, 1.244, 19.636], [0.969, 8.067, 15.44], [5.319, 6.519, 16.901], [6.975, 9.094, 15.714], [6.824, 1.435, 15.426], [10.24, 7.366, 19.242], [5.046, 4.984, 17.728], [3.832, 8.606, 16.073], [2.074, 0.16, 15.936], [10.672, 0.145, 18.965], [8.516, 0.139, 17.466], [3.987, 8.378, 18.83], [8.245, 1.935, 11.957], [3.473, 3.997, 12.718], [2.906, 1.246, 14.624], [4.351, 1.867, 15.338], [3.38, 4.444, 16.458], [10.518, 4.407, 15.822], [8.81, 2.682, 17.236], [8.871, 4.342, 16.531], [10.17, 3.835, 11.626], [3.657, 5.693, 18.916], [6.967, 8.027, 18.779], [1.743, 3.871, 16.754], [7.875, 0.099, 15.829], [3.584, 10.198, 13.715]]}, "run_times": ["melt and quench of 2 cells with the learned potential PET-MAD, 64 runs (174 atoms): 2,269 to 6,109 s each on 4 vCPUs (AMD EPYC, Intel Xeon).", "r²SCAN relaxation, 127 runs (174 atoms): 127 to 1,361 s each on 16 vCPUs (AMD EPYC, Intel Xeon).", "HSE06 single point, 4 runs (174 atoms): 421 to 807 s each on 16 vCPUs (AMD EPYC, Intel Xeon)."]}